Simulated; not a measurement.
{"formula": "Mg2Pd4Au3", "space_group": "C2/m", "property": "optical response and colour of a metal", "method": {"name": "r²SCAN", "program": "dft", "known_error": "In our tests on 21 metals, its reflectance near 633 nm missed the measured one by 4 percentage points in the median, but by 19 to 28 in copper, TiN and AuAl₂, and in an earlier test by 38 in VN."}, "notes": ["The spectrum is that of independent particles, without local fields or spin–orbit coupling. The free electrons' damping isn't calculated, but taken as 0.1 eV. The transitions between bands are smeared by 0.1 eV, and their lifetimes, which would smooth peaks and dips, are left out.", "A reflectance is a flat surface's at normal incidence, and the colour is that of its mirror reflection in daylight. They and ε are means over polarisations. The film is free-standing and has that mean ε, and the sunlight is AM1.5G. The sphere is far smaller than the wavelength, and a value for a range is a mean over photon energy.", "r²SCAN puts the filled d bands of Au too high, so any transitions from them begin too low, in a true metal by some tenths of an eV.", "The lowest plasmon is taken as the first energy at which ε₁ rises through zero with an ε₂ under 2, or under 5 if that zero is sharp."], "values": {"unscreened_plasma_energy_of_free_electrons_eV": 5.34, "least_unscreened_plasma_energy_over_polarisations_eV": 4.63, "polarisation_of_plasmon_and_onset": "in the direction in which the crystal conducts best", "lowest_plasmon_eV": null, "interband_onset_eV": null, "reflectance_percent": {"450 nm": 53, "550 nm": 57, "633 nm": 61, "650 nm": 61}, "permittivity_at_633_nm": {"ε1": -7.1, "ε2": 17}, "interband_ε2": {"0.5 eV": 60, "0.75 eV": 41, "1 eV": 30, "1.25 eV": 23, "1.5 eV": 20, "2 eV": 16, "3 eV": 9.8, "5 eV": 4.9}, "plasmonic_quality_−ε1/ε2_at_633_nm": 0.43, "colour_CIELAB": {"L*": 80, "a*": 1, "b*": 4, "C*": 4}, "sunlight_absorbed_by_an_opaque_piece_percent": 36, "daylight_through_a_10_nm_film_percent": 29, "width_of_hyperbolic_range_eV": 0.0, "absorption_of_a_small_sphere_in_water_um2_per_um3": {"400 to 700 nm": 21, "700 to 1350 nm": 5.2}, "mean_interband_ε2_from_800_to_2500_nm": 32}, "structure": {"cell": {"a": 8.882, "b": 4.04, "c": 8.448, "beta": 107.53}, "sites": [["Mg", "4i", 0.3322, 0, 0.7826], ["Pd", "4i", 0.0018, 0, 0.3323], ["Pd", "4i", 0.3339, 0, 0.111], ["Au", "2a", 0, 0, 0], ["Au", "4i", 0.3347, 0, 0.4431]], "relaxed_in": "r²SCAN", "starting_structure": "a calculated one from the Alexandria database"}, "ground_state": {"method": "r²SCAN", "program": "dft", "energy_above_hull_meV_per_atom": 32, "magnetic_order": "none"}, "notes_on_the_results": {"notes": ["The free electrons' plasma energy is 5.34 eV (6.4 at 24° from a, 4.8 at 42° from c and 4.6 along b). The plasmon is given for light polarised in the direction in which the crystal conducts best. That polarisation's ε₁ first rises through zero at 7.94 eV, but with an ε₂ of 2.4 that is too damped to count as a plasmon. With such a loss a zero counts only if its width is under a fifth of its energy, and this one's width is 4.60 eV. That polarisation has no plasmon up to 24 eV.", "For light polarised in the direction in which the crystal conducts best, the ε₂ of the transitions between bands is already over 1 at 0.3 eV, the lowest energy that is looked at, so no onset is given.", "At 633 nm, depending on the polarisation, the reflectance runs from 59 to 63%, a contrast of 4 points.", "The absorption of a small sphere of it in water has no strong, clear peak between 0.5 and 5 eV, but rises to 89 μm² per μm³ by 5 eV. The sphere's plasmon needs ε₁ near −3.5 and a small ε₂.", "From 6.01 eV to 7.98 eV, ε₁ is negative for one polarisation and positive for another. But to count as hyperbolic it has to be larger in size than ε₂ in both, and no such range is 0.05 eV wide. Within that stretch it comes nearest at 7.72 eV, where ε is −0.20 + 2.8i at 26° from c and 0.25 + 3.1i along b."]}, "run_times": {"this_property": ["r²SCAN single point with independent-particle optics (9 atoms, 480 k-points, 240-point k-mesh for the optics, 140 bands, k·p interpolation between the k-points): 39 s on 16 vCPUs (AMD EPYC)."]}}